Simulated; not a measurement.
{"formula": "V2PdGa", "space_group": "P4/mmm", "property": "optical response and colour of a metal", "method": {"name": "r²SCAN", "program": "dft", "known_error": "In our tests on 21 metals, its reflectance near 633 nm missed the measured one by 4 percentage points in the median, but by 19 to 28 in copper, TiN and AuAl₂, and in an earlier test by 38 in VN."}, "notes": ["The spectrum is that of independent particles, without local fields or spin–orbit coupling. The free electrons' damping isn't calculated, but taken as 0.1 eV. The transitions between bands are smeared by 0.1 eV, and their lifetimes, which would smooth peaks and dips, are left out.", "A reflectance is a flat surface's at normal incidence, and the colour is that of its mirror reflection in daylight. They and ε are means over polarisations. The film is free-standing and has that mean ε, and the sunlight is AM1.5G. The sphere is far smaller than the wavelength, and a value for a range is a mean over photon energy.", "These are the figures of the magnetic order that is given, and can change much with that order. The plasma energy and colour can be far off if the moments are false.", "The lowest plasmon is taken as the first energy at which ε₁ rises through zero with an ε₂ under 2, or under 5 if that zero is sharp. The strongest peak of energy loss can lie far higher. Over 8 eV ε₁ often grazes zero, so the plasmon can be many eV wide, and another zero could have counted. Its energy hasn't been tested against measurement.", "The remaining notes are on the crystal's structure and ground state.", "r²SCAN can give a metal moments that are too large, or that the real one lacks, and can choose the wrong order."], "structure": {"cell": {"a": 3.654, "c": 4.26}, "sites": [["V", "2e", 0, 0.5, 0.5], ["Pd", "1a", 0, 0, 0], ["Ga", "1c", 0.5, 0.5, 0]], "relaxed_in": "r²SCAN", "starting_structure": "a calculated one from the Alexandria database"}, "values": {"unscreened_plasma_energy_of_free_electrons_eV": 4.29, "least_unscreened_plasma_energy_over_polarisations_eV": 3.96, "polarisation_of_plasmon_and_onset": "across c", "lowest_plasmon_eV": 15.23, "interband_onset_eV": null, "reflectance_percent": {"450 nm": 54, "550 nm": 53, "633 nm": 49, "650 nm": 50}, "permittivity_at_633_nm": {"ε1": 7.7, "ε2": 20}, "interband_ε2": {"0.5 eV": 59, "0.75 eV": 38, "1 eV": 23, "1.25 eV": 18, "1.5 eV": 19, "2 eV": 20, "3 eV": 19, "5 eV": 8.8}, "colour_CIELAB": {"L*": 77, "a*": -2, "b*": -1, "C*": 2}, "sunlight_absorbed_by_an_opaque_piece_percent": 44, "daylight_through_a_10_nm_film_percent": 19, "width_of_hyperbolic_range_eV": 0.0, "absorption_of_a_small_sphere_in_water_um2_per_um3": {"400 to 700 nm": 11, "700 to 1350 nm": 6.0}, "mean_interband_ε2_from_800_to_2500_nm": 29}, "ground_state": {"method": "r²SCAN", "program": "dft", "energy_above_hull_meV_per_atom": 28, "magnetic_order": "antiferromagnetic"}, "notes_on_the_results": {"notes": ["The free electrons' plasma energy is 4.29 eV (4.4 across c and 4.0 along c). The plasmon is given for light polarised across c, where the crystal conducts best. That polarisation's ε₁ first rises through zero at 1.14 eV, but with an ε₂ of 21 that is too damped to count as a plasmon. The lowest zero that is sharp, or has little loss, is the plasmon at 15.23 eV.", "Up to 8 eV, the mean ε₂ of the transitions between bands has a local peak of 24 at 2.3 eV. For light polarised across c, the ε₂ of the transitions between bands is already over 1 at 0.3 eV, the lowest energy that is looked at, so no onset is given. A clear window, in which it stays under 1 just above the plasmon, is looked for only where the plasmon lies under 5 eV.", "At 633 nm, depending on the polarisation, it reflects 50% across c and 48% along c, a contrast of 2 points.", "Between 0.5 and 5 eV, a small sphere of it in water absorbs with its most prominent peak at 1.40 eV, where its cross-section for each volume is 7.4 μm² per μm³ and ε is −1.5 + 13i for the polarisation that absorbs most. By 5 eV that cross-section has risen further, to 53. The sphere's plasmon needs ε₁ near −3.5 and a small ε₂.", "From 4.66 eV to 6.06 eV, ε₁ is negative for one polarisation and positive for another, and that is the widest of several such stretches. But to count as hyperbolic it has to be larger in size than ε₂ in both, and no such range is 0.05 eV wide. Within that stretch it comes nearest at 5.68 eV, where ε is −3.8 + 9.1i across c and 2.0 + 7.2i along c."]}, "run_times": {"this_property": ["r²SCAN single point with independent-particle optics (8 atoms, 768 k-points, 192-point k-mesh for the optics, 125 bands, k·p interpolation between the k-points, spin-polarised): 1.9 min on 4 vCPUs (AMD EPYC)."]}}